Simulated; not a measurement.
{"what": "The passage of one H atom through monolayer 1H-MoS₂ with O in place of one S of the upper face.", "series": ["Non-metal atoms through monolayer 1H-MoS₂ with O in place of one S of the upper face (the atom changes)", "H atoms through openings in monolayer 1H-MoS₂ (the opening changes)", "H atoms through sheets with O in place of one chalcogen of the upper face (the sheet changes)"], "method": "Plane-wave PAW DFT in VASP 6.6.1, with Gaussian smearing of 0.01 eV, and a correction of the energy for the cell's dipole. Structures, and every value that names no other method, are from r²SCAN+rVV10 on Γ alone, at its own lattice constant. Structures, paths and vibrations are on quicker settings (450 eV, coarser grids and softer datasets), and the values under energies are single points at 500 eV. At each minimum and top the next lower total moment was tried too. So was the next higher, if the free guest and the empty sheet have that much, if moments were opposed, or if the gap for turning a spin was under 1.2 eV. Where a low-lying state had two or more unpaired electrons on separate atoms, one start with those opposed was tried as well. The values of HSE06+D3(BJ), rev-vdW-DF2, RPBE+D3(0) are single points at those structures, from r²SCAN+rVV10's lowest spin state and any of another total within 0.4 eV, and not their own minima or saddles. D3 is added by the library dftd3, with no three-body term. Each value under energies includes the change that r²SCAN+rVV10 gave on a shifted 2×2 k-mesh. The periodic cell is neutral, with one guest, and the sheet free-standing, with no substrate or field. Spin is collinear, with no spin–orbit coupling. Energies are static, with no zero-point or thermal terms, except where they say so.", "search": "The learned potential PET-MAD-S 1.6 proposed the structures: it dropped the atom on up to ten spots of each face (or of one, where they're alike) and put it at 16 random places in the sheet, all within 2.4 Å of the defect's middle, and relaxed 4 ways through, of which 1 had its minima relaxed in DFT. The minima and tops given here were then relaxed in r²SCAN+rVV10, with every atom free and the cell fixed, by our own optimiser. A hop's images were roughly relaxed across it, each with a spring to its proposed place, and its saddle was then converged with no spring. A saddle's order was tested only in the guest's own vibrations. The atom was also dropped into the widest channel in r²SCAN+rVV10 itself, and straight over the potential's best landing if that lay within the sheet and no other drop had reached it. The path is the lowest over all those hops, which may be joined through copies by symmetry. Hops that looked far lower than the highest weren't climbed. No path was tried on which the atom stays behind in place of one of the sheet's, or carries one away, so a lower route may exist.", "lab_check": "This kind missed its only measured barrier: r²SCAN+rVV10 gives 4.2 eV for H through flat graphene, four times the 1.0 eV that one lab infers for it (Sun et al., arXiv:1912.09220), perhaps of another process. H's binding to graphene is within 3% of a value inferred from its lifetime on graphite, and Si's bond in graphene's vacancy within 4% of its imaged length. Six of seven observed sites or moments are right. The exception is H on h-BN, which is seen on B in a thin film, and here rests unbonded. Nothing is checked for the chalcogenides, or for a barrier at a defect.", "known_errors": "The search can miss a lower path or minimum. Two random cases that were searched again, harder and from another seed, gave the same within 1 meV, which is too few to say how often. The cell's size is still untested for atoms. The other functionals are at the main one's lattice constant, so part of their spread is strain. In graphene and h-BN, RPBE gains about 0.8 eV for each Å by which the sheet's bonds lengthen in all, which can be most of a low barrier, and rev-vdW-DF2 a third of that. ", "definitions": "A minimum counts if the guest has pulled none of the sheet's atoms from its place and lies within 3.2 Å of the defect's axis, or else only where no other was found. A landing is the lowest such one that an atom dropped from that side relaxed into, which can lie within the sheet, or any lower one on the paths at over 2.1 Å from the middle on that side, if the way from there has the same top. A barrier is the path's top over that landing, so it leaves out the energy to get away again afterwards. The binding energy is the free atom's and the empty sheet's, less that of the deepest minimum that counts, which needn't lie on the path. A height is over the sheet's middle plane, as that lies about the atom.", "empty_sheet": {"cell": "Mo27S53O1", "lattice_constant_A": 3.176, "faces_are_alike": false, "widest_straight_channel_radius_to_the_nuclei_A": 1.78, "cell_moment_muB": 0, "gap_between_the_cells_levels_at_Γ_eV": {"r²SCAN+rVV10": 1.69, "HSE06+D3(BJ)": 2.12}, "about": "It was relaxed from the lowest form that an earlier search, in our DFT code, had found from starts near the plain cut. One whose atoms have hopped to other sites could be lower.", "largest_move_as_the_opening_relaxed_A": 0.17}, "free_atom_moment_muB": {"r²SCAN+rVV10": 1.0, "HSE06+D3(BJ)": 1.0, "rev-vdW-DF2": 1.0, "RPBE+D3(0)": 1.0}, "outcome": "In r²SCAN+rVV10 the top lies 0.2 eV over the free atom, so a landed atom leaves the sheet more easily than it passes, unless leaving has as high a barrier, which wasn't calculated.", "energies": {"barrier_from_above_eV": {"r²SCAN+rVV10": 1.55, "HSE06+D3(BJ)": 1.67, "rev-vdW-DF2": 1.38, "RPBE+D3(0)": 1.38}, "barrier_from_below_eV": {"r²SCAN+rVV10": 1.01, "HSE06+D3(BJ)": 0.97, "rev-vdW-DF2": 0.93, "RPBE+D3(0)": 0.97}, "binding_energy_eV": {"r²SCAN+rVV10": 1.35, "HSE06+D3(BJ)": 1.52, "rev-vdW-DF2": 1.29, "RPBE+D3(0)": 1.14}, "top_over_the_free_atom_eV": {"r²SCAN+rVV10": 0.2, "HSE06+D3(BJ)": 0.16, "rev-vdW-DF2": 0.1, "RPBE+D3(0)": 0.23}, "deepest_minimum_over_half_a_molecule_of_H₂_eV": {"r²SCAN+rVV10": 0.98, "HSE06+D3(BJ)": 0.74, "rev-vdW-DF2": 1.14, "RPBE+D3(0)": 1.14}, "top_over_half_a_molecule_of_H₂_eV": {"r²SCAN+rVV10": 2.53, "HSE06+D3(BJ)": 2.42, "rev-vdW-DF2": 2.52, "RPBE+D3(0)": 2.52}, "deepest_minimum_over_an_adatom_on_the_perfect_sheet_eV": {"r²SCAN+rVV10": -0.59, "HSE06+D3(BJ)": -0.75, "rev-vdW-DF2": -0.5, "RPBE+D3(0)": -0.46}, "top_over_an_adatom_on_the_perfect_sheet_eV": {"r²SCAN+rVV10": 0.96, "HSE06+D3(BJ)": 0.93, "rev-vdW-DF2": 0.88, "RPBE+D3(0)": 0.92}}, "agreement": {"barrier_from_above": "The 4 functionals span 0.29 eV (19% of r²SCAN+rVV10's value), and agree on the sign.", "binding_energy": "The 4 functionals span 0.38 eV (28% of r²SCAN+rVV10's value), and agree on the sign.", "top_over_the_free_atom": "The 4 functionals span 0.13 eV (65% of r²SCAN+rVV10's value), and agree on the sign."}, "the_guest's_vibrations_per_cm": {"about": "Harmonic, and negative where imaginary. The sheet is held still, so the top's lowest, which is taken as the one along the path, can be real. Those under about 100, or 200 for H, are within the noise.", "at_the_landing_from_above": [683, 734, 3646], "at_the_top": [-330, 911, 1659]}, "what_zero_point_energy_would_add_to_the_barrier_eV": -0.15, "rates": {"about": "Passages a second of an atom at the upper landing, by harmonic transition-state theory with no tunnelling: the prefactor times exp(−barrier/kT). The prefactor has only the guest's own vibrations and zero-point energy, with the sheet held still and soft or imaginary modes taken as at least 50 cm⁻¹, so it's rough, by a factor of ten or more. It leaves out getting away on the far side, and the atom's leaving, pairing or etching the sheet by easier ways.", "at_25_C": {"log10_of_the_prefactor_per_s": 15.4, "log10_of_the_rate_per_s": {"r²SCAN+rVV10": -10.8, "HSE06+D3(BJ)": -12.8, "rev-vdW-DF2": -7.9, "RPBE+D3(0)": -7.9}, "spread_in_decades": 4.9}, "at_400_C": {"log10_of_the_prefactor_per_s": 14.2, "log10_of_the_rate_per_s": {"r²SCAN+rVV10": 2.6, "HSE06+D3(BJ)": 1.7, "rev-vdW-DF2": 3.8, "RPBE+D3(0)": 3.8}, "spread_in_decades": 2.2}}, "landing_from_above": {"height_A": 2.11, "nearest_neighbours_A": {"O": [0.97]}, "moment_in_the_guest's_paw_sphere_muB": 0.0, "guest_bader_charge_e": 0.68, "largest_move_of_a_sheet_atom_A": 0.11, "cell_moment_muB": {"r²SCAN+rVV10": 1.0, "HSE06+D3(BJ)": 1.0, "rev-vdW-DF2": 1.0, "RPBE+D3(0)": 1.0}, "largest_opposed_moments_in_the_atoms'_spheres_muB": {"HSE06+D3(BJ)": [0.47, -0.11]}, "gap_between_the_cells_levels_at_Γ_eV": {"r²SCAN+rVV10": 0.1, "HSE06+D3(BJ)": 0.48}}, "landing_from_below": {"height_A": -2.73, "nearest_neighbours_A": {"S": [1.38]}, "moment_in_the_guest's_paw_sphere_muB": 0.05, "guest_bader_charge_e": 0.0, "largest_move_of_a_sheet_atom_A": 0.23, "cell_moment_muB": {"r²SCAN+rVV10": 1.0, "HSE06+D3(BJ)": 1.0, "rev-vdW-DF2": 1.0, "RPBE+D3(0)": 1.0}, "gap_between_the_cells_levels_at_Γ_eV": {"r²SCAN+rVV10": 0.86, "HSE06+D3(BJ)": 1.49}}, "top_of_the_path": {"height_A": 1.2, "nearest_neighbours_A": {"S": [1.44], "Mo": [2.01, 2.18]}, "moment_in_the_guest's_paw_sphere_muB": 0.0, "guest_bader_charge_e": -0.03, "largest_move_of_a_sheet_atom_A": 0.21, "cell_moment_muB": {"r²SCAN+rVV10": 1.0, "HSE06+D3(BJ)": 1.0, "rev-vdW-DF2": 1.0, "RPBE+D3(0)": 1.0}, "gap_between_the_cells_levels_at_Γ_eV": {"r²SCAN+rVV10": 0.19, "HSE06+D3(BJ)": 0.65}, "energy_of_deforming_the_sheet_alone_eV": 0.45}, "path": {"about": "From above to below, in r²SCAN+rVV10 on the quicker settings and the coarser mesh. Energies count from the landing from above, and the images' include the smearing's entropy. Images are only roughly relaxed, on springs, and can lie a few per cent over a saddle. Of two humps in a hop that mirror each other only one was climbed.", "steps": [{"minimum_eV": 0.0, "height_A": 2.11, "nearest_neighbours_A": {"O": [0.97]}}, {"hop": "it gave no reliable top, but its images lie well under the highest hop's", "highest_image_eV": 1.12}, {"minimum_eV": 0.94, "height_A": 2.78, "nearest_neighbours_A": {"S": [1.35]}}, {"hop": "climbed", "top_eV": 1.62, "images_height_A": [2.78, 2.77, 2.48, 1.99, 1.85, 1.73, 1.2, 0.79, 0.35, -0.12], "images_eV": [0.94, 0.93, 1.01, 1.05, 1.26, 1.28, 1.62, 1.55, 1.2, 1.02], "images_cell_moment_muB": [1.0, 1.0, 1.0, 1.0, 1.0, 1.0, 1.0, 1.0, 1.0, 1.0]}, {"minimum_eV": 1.02, "height_A": -0.12, "nearest_neighbours_A": {"Mo": [1.84, 1.87, 1.88]}}, {"hop": "climbed", "top_eV": 1.58, "images_height_A": [-0.12, -0.56, -1.27, -1.75, -2.07, -2.25], "images_eV": [1.02, 1.2, 1.58, 1.27, 1.0, 0.91], "images_cell_moment_muB": [1.0, 1.0, 1.0, 1.0, 1.0, 1.0]}, {"minimum_eV": 0.91, "height_A": -2.25, "nearest_neighbours_A": {"S": [1.35]}}, {"hop": "climbed", "top_eV": 0.96, "images_height_A": [-2.25, -2.49, -2.64, -2.76, -2.73], "images_eV": [0.91, 0.96, 0.89, 0.73, 0.67], "images_cell_moment_muB": [1.0, 1.0, 1.0, 1.0, 1.0]}, {"minimum_eV": 0.67, "height_A": -2.73, "nearest_neighbours_A": {"S": [1.38]}}], "crosses_this_far_from_the_axis_A": 1.9}, "structures": {"about": "Cartesian positions in Å, from r²SCAN+rVV10, of the guest and then of 24 of the sheet's atoms about its way.", "cell": [[14.29, 8.25, 0.0], [-14.29, 8.25, 0.0], [0.0, 0.0, 17.0]], "empty": ["Mo 3.16 -1.82 -0.02", "Mo 1.52 0.88 -0.07", "S 3.10 0.01 1.53", "S 3.17 0.01 -1.58", "Mo -1.52 0.88 -0.07", "O 0.00 0.00 1.02", "S 0.00 0.00 -1.73", "Mo -3.17 3.65 0.00", "S -1.56 2.68 1.53", "S -1.60 2.74 -1.58", "Mo 0.00 3.65 -0.02", "S 1.56 2.68 1.53", "S 1.60 2.74 -1.58", "S 0.00 5.47 1.56", "S 0.00 5.50 -1.56", "Mo 3.17 3.65 0.00", "Mo -3.16 -1.82 -0.02", "S -1.55 -2.69 1.53", "S -1.58 -2.75 -1.58", "Mo 0.00 -1.76 -0.07", "S 1.55 -2.69 1.53", "S 1.58 -2.75 -1.58", "S -3.10 0.01 1.53", "S -3.17 0.01 -1.58"], "landing_from_above": ["H 0.00 0.03 2.09", "Mo 3.17 -1.82 -0.02", "Mo 1.59 0.93 -0.05", "S 3.14 0.00 1.54", "S 3.18 0.01 -1.58", "Mo -1.59 0.92 -0.05", "O 0.00 0.02 1.12", "S 0.00 0.00 -1.62", "Mo -3.17 3.67 0.00", "S -1.57 2.72 1.54", "S -1.61 2.75 -1.58", "Mo 0.00 3.65 -0.02", "S 1.57 2.72 1.54", "S 1.61 2.75 -1.58", "S 0.00 5.48 1.55", "S 0.00 5.50 -1.56", "Mo 3.17 3.67 0.00", "Mo -3.17 -1.82 -0.02", "S -1.57 -2.72 1.53", "S -1.59 -2.77 -1.58", "Mo 0.00 -1.85 -0.06", "S 1.57 -2.72 1.53", "S 1.59 -2.77 -1.58", "S -3.14 0.00 1.54", "S -3.18 0.01 -1.58"], "landing_from_below": ["H 0.00 1.19 -2.79", "Mo 3.15 -1.82 -0.02", "Mo 1.53 0.90 -0.14", "S 3.09 0.02 1.50", "S 3.19 0.00 -1.61", "Mo -1.53 0.89 -0.14", "O 0.00 0.01 0.93", "S 0.00 0.11 -1.93", "Mo -3.17 3.66 -0.01", "S -1.55 2.67 1.50", "S -1.62 2.78 -1.61", "Mo 0.00 3.65 -0.04", "S 1.55 2.67 1.50", "S 1.62 2.78 -1.61", "S 0.00 5.46 1.56", "S 0.00 5.52 -1.56", "Mo 3.17 3.66 -0.01", "Mo -3.15 -1.82 -0.02", "S -1.57 -2.71 1.58", "S -1.55 -2.76 -1.55", "Mo 0.00 -1.81 0.02", "S 1.57 -2.71 1.58", "S 1.55 -2.76 -1.55", "S -3.09 0.02 1.50", "S -3.19 0.00 -1.61"], "top_of_the_path": ["H -0.41 2.18 1.19", "Mo 3.16 -1.82 -0.02", "Mo 1.52 0.86 -0.06", "S 3.11 0.00 1.54", "S 3.16 0.01 -1.58", "Mo -1.56 0.80 -0.05", "O 0.00 -0.04 1.04", "S -0.01 -0.01 -1.71", "Mo -3.16 3.65 0.03", "S -1.66 2.67 1.72", "S -1.58 2.73 -1.52", "Mo 0.01 3.74 0.00", "S 1.61 2.72 1.54", "S 1.58 2.74 -1.56", "S 0.01 5.53 1.59", "S 0.01 5.53 -1.56", "Mo 3.18 3.67 -0.01", "Mo -3.17 -1.84 -0.03", "S -1.56 -2.71 1.53", "S -1.58 -2.76 -1.59", "Mo 0.00 -1.78 -0.07", "S 1.55 -2.70 1.53", "S 1.58 -2.75 -1.58", "S -3.14 -0.04 1.54", "S -3.18 -0.01 -1.59"]}, "run_times": ["r²SCAN+rVV10 relaxations of the perfect sheet's unit in VASP, at eight lattice constants (3 atoms): 1,317 s on 8 vCPUs (AMD EPYC).", "r²SCAN+rVV10 relaxation in VASP, with any trials of other spin states, 12 runs (81 to 82 atoms): 361 to 3,607 s each on 32 vCPUs (AMD EPYC, Intel Xeon).", "a search for resting places and paths, by the learned potential PET-MAD-S 1.6 (82 atoms): 717 s on 8 vCPUs (AMD EPYC).", "r²SCAN+rVV10 relaxation of one image across its path, in VASP, 23 runs (82 atoms): 1,184 to 5,552 s each on 16 vCPUs (AMD EPYC, Intel Xeon).", "r²SCAN+rVV10 search for a saddle in VASP, which didn't settle (82 atoms): 17,628 s on 32 vCPUs (Intel Xeon).", "r²SCAN+rVV10 search for a saddle in VASP, with the guest's vibrations and any trials of other spin states there, 3 runs (82 atoms): 2,938 to 5,652 s each on 32 vCPUs (AMD EPYC, Intel Xeon).", "single points in VASP, with any trials of other spin states, by r²SCAN+rVV10, rev-vdW-DF2, RPBE+D3(0), 4 runs (81 to 82 atoms): 2,728 to 15,957 s each on 16 vCPUs (AMD EPYC).", "single points in VASP, with any trials of other spin states, by r²SCAN+rVV10, HSE06+D3(BJ), 4 runs (81 to 82 atoms): 3,277 to 8,158 s each on 32 vCPUs (AMD EPYC, Intel Xeon).", "single points in VASP, with any trials of other spin states, by r²SCAN+rVV10 (81 atoms): 568 s on 16 vCPUs (AMD EPYC).", "the guest's vibrations by finite differences, in r²SCAN+rVV10, in VASP (82 atoms): 2,582 s on 16 vCPUs (AMD EPYC).", "single points in VASP, with any trials of other spin states, by r²SCAN+rVV10, rev-vdW-DF2, RPBE+D3(0), 2 runs (1 to 2 atoms): 222 to 510 s each on 8 vCPUs (AMD EPYC).", "single points in VASP, with any trials of other spin states, by r²SCAN+rVV10, HSE06+D3(BJ), 2 runs (1 to 2 atoms): 171 to 314 s each on 8 vCPUs (AMD EPYC).", "single points in VASP, with any trials of other spin states, by r²SCAN+rVV10 (1 atoms): 94 s on 8 vCPUs (AMD EPYC).", "r²SCAN+rVV10 relaxation in VASP, with any trials of other spin states (2 atoms): 126 s on 8 vCPUs (AMD EPYC)."]}